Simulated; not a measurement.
{"material": "β-Al₀.₇₅Ga₁.₂₅O₃/β-AlGaO₃ on β-Ga₂O₃(−201)", "family": "junctions of β-Ga₂O₃'s alloys", "design": {"substrate": "beta-Ga2O3", "face": "-201", "first": "beta-Al0.75Ga1.25O3", "second": "beta-AlGaO3"}, "junction": "β-Al₀.₇₅Ga₁.₂₅O₃/β-AlGaO₃ on β-Ga₂O₃(−201)", "structure": "β-gallia", "substrate": "β-Ga₂O₃", "face": "(−201)", "method": {"program": "dft", "version": "0.2.0 for most permittivities and relaxations of superlattices", "settings": "PAW at 520 eV. Each layer is relaxed in r²SCAN as a strained bulk crystal. Its band edges are those of a dielectric-dependent hybrid, which is PBE0 with its share of exact exchange set once to the inverse of the layer's electronic permittivity in r²SCAN. r²SCAN adds the shifts from a finer k-mesh and from spin–orbit coupling. The potentials at the atoms of an r²SCAN superlattice line up the two layers, whose middles are held while the interfaces relax, and the barriers are the mean of its two interfaces'."}, "check_against_measurements": {"summary": "The barrier for electrons was compared with 10 measured junctions of β-(Al,Ga)₂O₃ on β-Ga₂O₃ (Bhuiyan et al., 2020, 2021 and 2023; Wakabayashi et al., 2018), each a valence offset from photoemission plus measured gaps, with up to 52% Al, which was rounded to eighths. Its mean error was 0.07 eV in a value and 0.12 eV in a change between two junctions, but nine of the ten come from one laboratory and are uncertain by 0.15 to 0.2 eV, and four are on (100), which isn't offered here since its calculated value depends by up to 0.2 eV on where the alloy's cell is cut. The barrier for holes, on which the type of alignment rests, failed its check, and the face's effect, alloys with In or more Al, other substrates and the gaps are unchecked.", "properties": {"barrier for electrons": {"bar": "met", "least_change_taken_as_resolved": "0.2 eV"}}, "failed": {"barrier for holes": "an error in a change of 0.133 eV, against a bar of 0.06 and 0.125 for predicting no change"}}, "warnings": "An alloy is one small ordered cell, the interfaces are undoped, and the atoms don't vibrate. Whether a layer could be grown, or would relax its strain, separate or take another structure, is untested.", "definitions": "The barrier for electrons is the second layer's conduction edge less the first's, and that for holes is the first's valence edge less the second's. Of the four methods, the last is the result, and the only one that the check against measurements speaks of. The substrate only sets the lattice in the plane. Strain is positive under tension, against a lattice that in an alloy is interpolated linearly between calculated ones.", "barriers_from_the_first_layer_into_the_second_eV": {"r²SCAN": {"electrons": 0.243, "holes": -0.001}, "HSE06": {"electrons": 0.228, "holes": 0.007}, "dielectric-dependent hybrid": {"electrons": 0.26, "holes": 0.063}, "that hybrid with spin–orbit coupling": {"electrons": 0.26, "holes": 0.062}}, "calculated_alignment": "between straddling and staggered, as one barrier is under 0.1 eV", "layers": [{"material": "β-Al₀.₇₅Ga₁.₂₅O₃", "is_an_ordered_model_of_an_alloy": true, "strains_along_the_cell_vectors_in_the_plane_percent": [1.42, 1.6], "principal_strains_in_the_plane_percent": [1.42, 1.6], "strain_along_the_growth_percent": -1.12, "mean_bonds_A": {"Al–O": 1.952, "Ga–O": 2.003, "Ga–O in tetrahedra": 1.851}, "electronic_permittivity_r2scan": 3.48, "share_of_exact_exchange": 0.288, "orbitals_of_the_edges_r2scan": {"valence": {"O 2p": 0.984, "Ga 3d": 0.01}, "conduction": {"O 2s": 0.306, "O 2p": 0.051, "Al 3s": 0.138, "Ga 4s": 0.497, "Ga 4p": 0.007}}, "gap_eV": {"r²SCAN": 3.48, "HSE06": 4.606, "dielectric-dependent hybrid": 5.731, "that hybrid with spin–orbit coupling": 5.731}, "structure_before_relaxing_A": {"symbols": ["O", "O", "O", "O", "O", "O", "O", "O", "O", "O", "O", "O", "Al", "Al", "Al", "Ga", "Ga", "Ga", "Ga", "Ga"], "cell": [[14.736743, 0.0, 0.0], [0.0, 3.039, 0.0], [3.354943, 0.0, 4.591424]], "positions": [[3.277479, 0.0, 0.996339], [10.645851, 1.5195, 0.996339], [13.043268, 0.0, 1.010113], [5.674897, 1.5195, 1.010113], [8.198485, 0.0, 1.216727], [15.566856, 1.5195, 1.216727], [9.893202, 0.0, 3.374697], [2.52483, 1.5195, 3.374697], [5.048419, 0.0, 3.581311], [12.41679, 1.5195, 3.581311], [14.814208, 0.0, 3.595085], [7.445836, 1.5195, 3.595085], [5.030622, 0.0, 0.027549], [12.398994, 1.5195, 0.027549], [13.061064, 0.0, 4.563876], [5.692693, 1.5195, 4.563876], [14.70209, 0.0, 1.767698], [7.333718, 1.5195, 1.767698], [3.389597, 0.0, 2.823726], [10.757969, 1.5195, 2.823726]]}, "structure_after_relaxing_A": {"symbols": ["O", "O", "O", "O", "O", "O", "O", "O", "O", "O", "O", "O", "Al", "Al", "Al", "Ga", "Ga", "Ga", "Ga", "Ga"], "cell": [[14.736743, 0.0, 0.0], [0.0, 3.039, 0.0], [3.445136, 0.0, 4.581232]], "positions": [[3.366894, 0.0, 0.989491], [10.685802, 1.5195, 0.977762], [13.026165, -0.0, 0.95332], [5.727219, 1.5195, 0.944212], [8.285823, -0.0, 1.168453], [15.57376, 1.5195, 1.206812], [9.942238, 0.0, 3.404323], [2.515341, 1.5195, 3.410379], [5.099283, 0.0, 3.573707], [12.503908, 1.5195, 3.625281], [14.843493, 0.0, 3.618085], [7.559053, 1.5195, 3.590447], [5.052019, 0.0, 0.01432], [12.354915, 1.5195, 0.018298], [13.170861, 0.0, 4.571819], [5.798531, 1.5195, 4.563366], [14.681985, -0.0, 1.752213], [7.394393, 1.5195, 1.723624], [3.406225, 0.0, 2.856964], [10.83089, 1.5195, 2.849446]]}}, {"material": "β-AlGaO₃", "is_an_ordered_model_of_an_alloy": true, "strains_along_the_cell_vectors_in_the_plane_percent": [1.9, 2.19], "principal_strains_in_the_plane_percent": [1.9, 2.19], "strain_along_the_growth_percent": -1.43, "mean_bonds_A": {"Al–O": 1.955, "Ga–O in tetrahedra": 1.854}, "electronic_permittivity_r2scan": 3.38, "share_of_exact_exchange": 0.296, "orbitals_of_the_edges_r2scan": {"valence": {"O 2p": 0.984, "Ga 3d": 0.009}, "conduction": {"O 2s": 0.307, "O 2p": 0.055, "Al 3s": 0.213, "Ga 4s": 0.422}}, "gap_eV": {"r²SCAN": 3.721, "HSE06": 4.841, "dielectric-dependent hybrid": 6.053, "that hybrid with spin–orbit coupling": 6.054}, "structure_before_relaxing_A": {"symbols": ["O", "O", "O", "O", "O", "O", "O", "O", "O", "O", "O", "O", "Al", "Al", "Al", "Al", "Ga", "Ga", "Ga", "Ga"], "cell": [[14.736743, 0.0, 0.0], [0.0, 3.039, 0.0], [3.330335, 0.0, 4.558076]], "positions": [[3.272139, 0.0, 0.989102], [10.640511, 1.5195, 0.989102], [13.037854, 0.0, 1.002777], [5.669483, 1.5195, 1.002777], [8.191964, 0.0, 1.20789], [15.560335, 1.5195, 1.20789], [9.875115, 0.0, 3.350186], [2.506743, 1.5195, 3.350186], [5.029224, 0.0, 3.555299], [12.397596, 1.5195, 3.555299], [14.794939, 0.0, 3.568973], [7.426567, 1.5195, 3.568973], [5.030475, 0.0, 0.027348], [12.398847, 1.5195, 0.027348], [13.036604, 0.0, 4.530727], [5.668232, 1.5195, 4.530727], [14.692616, 0.0, 1.754859], [7.324244, 1.5195, 1.754859], [3.374463, 0.0, 2.803217], [10.742835, 1.5195, 2.803217]]}, "structure_after_relaxing_A": {"symbols": ["O", "O", "O", "O", "O", "O", "O", "O", "O", "O", "O", "O", "Al", "Al", "Al", "Al", "Ga", "Ga", "Ga", "Ga"], "cell": [[14.736743, 0.0, 0.0], [0.0, 3.039, 0.0], [3.449676, 0.0, 4.547527]], "positions": [[3.325463, -0.0, 0.968839], [10.693835, 1.5195, 0.968839], [13.058429, -0.0, 0.946653], [5.690057, 1.5195, 0.946653], [8.270512, -0.0, 1.162664], [15.638884, 1.5195, 1.162664], [9.915907, -0.0, 3.384862], [2.547535, 1.5195, 3.384862], [5.12799, -0.0, 3.600874], [12.496362, 1.5195, 3.600874], [14.860956, -0.0, 3.578687], [7.492584, 1.5195, 3.578687], [5.008453, -0.0, 0.016292], [12.376825, 1.5195, 0.016292], [13.177966, -0.0, 4.531235], [5.809594, 1.5195, 4.531235], [14.737211, -0.0, 1.708095], [7.368839, 1.5195, 1.708095], [3.449208, -0.0, 2.839431], [10.81758, 1.5195, 2.839431]]}}], "superlattice": {"thicknesses_A": {"β-Al₀.₇₅Ga₁.₂₅O₃": 13.7, "β-AlGaO₃": 13.6}, "atoms_held": [1, 4, 7, 10, 13, 16, 19, 22, 25, 28, 31, 34, 37, 40, 43, 46, 49, 52, 55, 58, 61, 64, 67, 70, 73, 76, 79, 82, 85, 88, 91, 94, 97, 100, 103, 106, 109, 112, 115, 118], "structure_before_relaxing_A": {"symbols": ["O", "O", "O", "O", "O", "O", "O", "O", "O", "O", "O", "O", "O", "O", "O", "O", "O", "O", "O", "O", "O", "O", "O", "O", "O", "O", "O", "O", "O", "O", "O", "O", "O", "O", "O", "O", "Al", "Al", "Al", "Al", "Al", "Al", "Al", "Al", "Al", "Ga", "Ga", "Ga", "Ga", "Ga", "Ga", "Ga", "Ga", "Ga", "Ga", "Ga", "Ga", "Ga", "Ga", "Ga", "O", "O", "O", "O", "O", "O", "O", "O", "O", "O", "O", "O", "O", "O", "O", "O", "O", "O", "O", "O", "O", "O", "O", "O", "O", "O", "O", "O", "O", "O", "O", "O", "O", "O", "O", "O", "Al", "Al", "Al", "Al", "Al", "Al", "Al", "Al", "Al", "Al", "Al", "Al", "Ga", "Ga", "Ga", "Ga", "Ga", "Ga", "Ga", "Ga", "Ga", "Ga", "Ga", "Ga"], "cell": [[14.736743, 0.0, 0.0], [0.0, 3.039, 0.0], [5.947693, 0.0, 27.386277]], "positions": [[3.366894, 0.0, 0.989491], [6.81203, 0.0, 5.570723], [10.257166, 0.0, 10.151955], [10.685802, 1.5195, 0.977762], [14.130938, 1.5195, 5.558994], [2.839331, 1.5195, 10.140226], [13.026165, 0.0, 0.95332], [1.734558, 0.0, 5.534552], [5.179694, 0.0, 10.115784], [5.727219, 1.5195, 0.944212], [9.172355, 1.5195, 5.525444], [12.617491, 1.5195, 10.106676], [8.285823, 0.0, 1.168453], [11.730959, 0.0, 5.749685], [15.176095, 0.0, 10.330917], [0.837017, 1.5195, 1.206812], [4.282153, 1.5195, 5.788044], [7.727289, 1.5195, 10.369276], [9.942238, 0.0, 3.404323], [13.387374, 0.0, 7.985555], [16.83251, 0.0, 12.566787], [2.515341, 1.5195, 3.410379], [5.960477, 1.5195, 7.991611], [9.405613, 1.5195, 12.572843], [5.099283, 0.0, 3.573707], [8.544419, 0.0, 8.154939], [11.989555, 0.0, 12.736171], [12.503908, 1.5195, 3.625281], [15.949044, 1.5195, 8.206513], [4.657437, 1.5195, 12.787745], [14.843493, 0.0, 3.618085], [3.551886, 0.0, 8.199317], [6.997022, 0.0, 12.780549], [7.559053, 1.5195, 3.590447], [11.004189, 1.5195, 8.171679], [14.449325, 1.5195, 12.752911], [5.052019, 0.0, 0.01432], [8.497155, 0.0, 4.595552], [11.942291, 0.0, 9.176784], [12.354915, 1.5195, 0.018298], [1.063308, 1.5195, 4.59953], [4.508444, 1.5195, 9.180762], [13.170861, 0.0, 4.571819], [16.615997, 0.0, 9.153051], [5.32439, 0.0, 13.734283], [5.798531, 1.5195, 4.563366], [9.243667, 1.5195, 9.144598], [12.688803, 1.5195, 13.72583], [14.681985, 0.0, 1.752213], [3.390378, 0.0, 6.333445], [6.835514, 0.0, 10.914677], [7.394393, 1.5195, 1.723624], [10.839529, 1.5195, 6.304856], [14.284665, 1.5195, 10.886088], [3.406225, 0.0, 2.856964], [6.851361, 0.0, 7.438196], [10.296497, 0.0, 12.019428], [10.83089, 1.5195, 2.849446], [14.276026, 1.5195, 7.430678], [2.984419, 1.5195, 12.01191], [13.660871, 0.0, 14.712535], [17.110547, 0.0, 19.260062], [5.82348, 0.0, 23.807589], [6.2925, 1.5195, 14.712535], [9.742176, 1.5195, 19.260062], [13.191852, 1.5195, 23.807589], [8.657094, 0.0, 14.690349], [12.10677, 0.0, 19.237876], [15.556446, 0.0, 23.785403], [16.025465, 1.5195, 14.690349], [4.738398, 1.5195, 19.237876], [8.188074, 1.5195, 23.785403], [3.869177, 0.0, 14.90636], [7.318853, 0.0, 19.453887], [10.768529, 0.0, 24.001414], [11.237549, 1.5195, 14.90636], [14.687225, 1.5195, 19.453887], [18.136901, 1.5195, 24.001414], [5.514572, 0.0, 17.128558], [8.964248, 0.0, 21.676085], [12.413924, 0.0, 26.223612], [12.882943, 1.5195, 17.128558], [16.332619, 1.5195, 21.676085], [19.782295, 1.5195, 26.223612], [15.463398, 0.0, 17.34457], [18.913074, 0.0, 21.892097], [7.626007, 0.0, 26.439624], [8.095027, 1.5195, 17.34457], [11.544703, 1.5195, 21.892097], [14.994379, 1.5195, 26.439624], [10.459621, 0.0, 17.322383], [13.909297, 0.0, 21.86991], [17.358973, 0.0, 26.417437], [17.827992, 1.5195, 17.322383], [6.540925, 1.5195, 21.86991], [9.990601, 1.5195, 26.417437], [15.343861, 0.0, 13.759988], [4.056794, 0.0, 18.307515], [7.50647, 0.0, 22.855042], [7.97549, 1.5195, 13.759988], [11.425166, 1.5195, 18.307515], [14.874842, 1.5195, 22.855042], [8.776631, 0.0, 18.274931], [12.226307, 0.0, 22.822458], [15.675983, 0.0, 27.369985], [16.145002, 1.5195, 18.274931], [19.594678, 1.5195, 22.822458], [8.307611, 1.5195, 27.369985], [10.335876, 0.0, 15.451791], [13.785552, 0.0, 19.999318], [17.235228, 0.0, 24.546845], [17.704247, 1.5195, 15.451791], [6.41718, 1.5195, 19.999318], [9.866856, 1.5195, 24.546845], [13.784616, 0.0, 16.583127], [17.234292, 0.0, 21.130654], [5.947225, 0.0, 25.678181], [6.416245, 1.5195, 16.583127], [9.865921, 1.5195, 21.130654], [13.315597, 1.5195, 25.678181]]}, "structure_after_relaxing_A": {"symbols": ["O", "O", "O", "O", "O", "O", "O", "O", "O", "O", "O", "O", "O", "O", "O", "O", "O", "O", "O", "O", "O", "O", "O", "O", "O", "O", "O", "O", "O", "O", "O", "O", "O", "O", "O", "O", "Al", "Al", "Al", "Al", "Al", "Al", "Al", "Al", "Al", "Ga", "Ga", "Ga", "Ga", "Ga", "Ga", "Ga", "Ga", "Ga", "Ga", "Ga", "Ga", "Ga", "Ga", "Ga", "O", "O", "O", "O", "O", "O", "O", "O", "O", "O", "O", "O", "O", "O", "O", "O", "O", "O", "O", "O", "O", "O", "O", "O", "O", "O", "O", "O", "O", "O", "O", "O", "O", "O", "O", "O", "Al", "Al", "Al", "Al", "Al", "Al", "Al", "Al", "Al", "Al", "Al", "Al", "Ga", "Ga", "Ga", "Ga", "Ga", "Ga", "Ga", "Ga", "Ga", "Ga", "Ga", "Ga"], "cell": [[14.736743, 0.0, 0.0], [0.0, 3.039, 0.0], [5.947693, 0.0, 27.386277]], "positions": [[3.317003, -0.0, 0.980629], [6.81203, 0.0, 5.570723], [10.256338, 0.0, 10.149246], [10.698133, 1.5195, 0.976971], [14.130938, 1.5195, 5.558994], [2.838339, 1.5195, 10.137244], [13.058494, 0.0, 0.95708], [1.734558, 0.0, 5.534552], [5.177463, -0.0, 10.115067], [5.700295, 1.5195, 0.95661], [9.172355, 1.5195, 5.525444], [12.614716, 1.5195, 10.103172], [8.276974, -0.0, 1.166975], [11.730959, 0.0, 5.749685], [15.176037, 0.0, 10.326928], [0.898099, 1.5195, 1.181553], [4.282153, 1.5195, 5.788044], [7.726179, 1.5195, 10.366779], [9.939517, 0.0, 3.401218], [13.387374, 0.0, 7.985555], [16.833657, 0.0, 12.561422], [2.517664, 1.5195, 3.415736], [5.960477, 1.5195, 7.991611], [9.406894, 1.5195, 12.566261], [5.094889, 0.0, 3.569365], [8.544419, 0.0, 8.154939], [11.996225, 0.0, 12.726252], [12.501093, 1.5195, 3.627765], [15.949044, 1.5195, 8.206513], [4.654404, 1.5195, 12.784264], [14.849055, 0.0, 3.606048], [3.551886, 0.0, 8.199317], [6.994523, 0.0, 12.7752], [7.555527, 1.5195, 3.589164], [11.004189, 1.5195, 8.171679], [14.451689, 1.5195, 12.740235], [5.01412, -0.0, 0.032871], [8.497155, 0.0, 4.595552], [11.940117, 0.0, 9.173071], [12.377858, 1.5195, 0.024174], [1.063308, 1.5195, 4.59953], [4.507654, 1.5195, 9.177741], [13.170575, 0.0, 4.565058], [16.615997, 0.0, 9.153051], [5.321176, 0.0, 13.72812], [5.795692, 1.5195, 4.560611], [9.243667, 1.5195, 9.144598], [12.695408, 1.5195, 13.718251], [14.730839, 0.0, 1.731968], [3.390378, 0.0, 6.333445], [6.834617, 0.0, 10.909451], [7.382106, 1.5195, 1.72214], [10.839529, 1.5195, 6.304856], [14.282307, 1.5195, 10.875963], [3.400437, 0.0, 2.850035], [6.851361, 0.0, 7.438196], [10.300658, 0.0, 12.015688], [10.830406, 1.5195, 2.850261], [14.276026, 1.5195, 7.430678], [2.983651, 1.5195, 12.005861], [13.711901, 0.0, 14.721113], [17.110547, 0.0, 19.260062], [5.824444, -0.0, 23.809928], [6.280405, 1.5195, 14.713152], [9.742176, 1.5195, 19.260062], [13.192899, 1.5195, 23.810169], [8.625002, -0.0, 14.686089], [12.10677, 0.0, 19.237876], [15.558786, 0.0, 23.786047], [16.053437, 1.5195, 14.6772], [4.738398, 1.5195, 19.237876], [8.190893, 1.5195, 23.788935], [3.87847, 0.0, 14.90824], [7.318853, 0.0, 19.453887], [10.76828, -0.0, 24.0052], [11.17629, 1.5195, 14.930456], [14.687225, 1.5195, 19.453887], [18.137769, 1.5195, 24.003634], [5.517513, -0.0, 17.131642], [8.964248, 0.0, 21.676085], [12.413935, -0.0, 26.228454], [12.880756, 1.5195, 17.123017], [16.332619, 1.5195, 21.676085], [19.781389, 1.5195, 26.229613], [15.467642, -0.0, 17.348703], [18.913074, 0.0, 21.892097], [7.619733, -0.0, 26.449744], [8.097659, 1.5195, 17.342472], [11.544703, 1.5195, 21.892097], [14.997664, 1.5195, 26.44335], [10.454091, -0.0, 17.334082], [13.909297, 0.0, 21.86991], [17.361752, -0.0, 26.422718], [17.831436, 1.5195, 17.323791], [6.540925, 1.5195, 21.86991], [9.98884, 1.5195, 26.429973], [15.382874, 0.0, 13.741072], [4.056794, 0.0, 18.307515], [7.508869, -0.0, 22.858706], [7.952736, 1.5195, 13.753303], [11.425166, 1.5195, 18.307515], [14.875858, 1.5195, 22.857826], [8.776337, -0.0, 18.282196], [12.226307, 0.0, 22.822458], [15.679054, -0.0, 27.376546], [16.147762, 1.5195, 18.277747], [19.594678, 1.5195, 22.822458], [8.301201, 1.5195, 27.378025], [10.286799, -0.0, 15.471748], [13.785552, 0.0, 19.999318], [17.236277, -0.0, 24.552012], [17.717009, 1.5195, 15.45343], [6.41718, 1.5195, 19.999318], [9.869234, 1.5195, 24.557123], [13.790563, -0.0, 16.589986], [17.234292, 0.0, 21.130654], [5.943804, -0.0, 25.681818], [6.416899, 1.5195, 16.582101], [9.865921, 1.5195, 21.130654], [13.317055, 1.5195, 25.683638]]}}, "run_times": ["r²SCAN relaxation of a strained layer in the DFT code, 2 runs (20 atoms): 27 to 46 s each on 16 vCPUs (AMD EPYC, Intel Xeon).", "r²SCAN bands and permittivity of a strained layer in the DFT code, 2 runs (20 atoms): 119 to 166 s each on 16 vCPUs (AMD EPYC).", "r²SCAN, HSE06, dielectric-dependent hybrid and spin–orbit levels of a strained layer in the DFT code, 2 runs (20 atoms): 31 to 38 s each on 16 vCPUs (AMD EPYC).", "r²SCAN relaxation of the superlattice (120 atoms): 82 s on 16 vCPUs (Intel Xeon)."]}